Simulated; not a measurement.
{"formula": "CsTa(AsO4)2", "space_group": "C2/m", "property": "effective masses", "method": {"name": "r²SCAN without spin–orbit coupling or phonons, as the bare bands' conductivity masses, averaged over each edge's carriers at 300 K", "program": "The DFT code and BoltzTraP2 26.3.1", "known_error": "We have no test on bands as narrow as its holes', whose masses depend strongly on the functional, and whose real carriers often hop as small polarons, while in our tests the electrons' masses of 12 semiconductors were 8% off HSE06's."}, "notes": ["A carrier's mass is the harmonic mean over directions.", "The distance to the next band is the least at one k-point, among the states within 0.1 eV of the edge.", "Spin–orbit coupling on its heavy atoms can change the masses markedly.", "Values are capped at 50 mₑ. A heavier mass is only rough, and the interpolation's noise can make it far too light.", "Coordinates of k are in the reciprocal axes of the conventional cell.", "The remaining notes are on the crystal's structure and ground state.", "In a wide-gap oxide of Ti, V, Nb, Ta, Mo or W, the gap in r²SCAN is typically 0 to 15% below the measured edge of absorption, by our tests."], "structure": {"cell": {"a": 8.804, "b": 5.468, "c": 8.98, "beta": 94.42}, "sites": [["Cs", "2a", 0, 0, 0], ["Ta", "2c", 0, 0, 0.5], ["As", "4i", 0.3646, 0, 0.6923], ["O", "4i", 0.218, 0, 0.5567], ["O", "4i", 0.3175, 0, 0.8638], ["O", "8j", 0.027, 0.2527, 0.3467]], "relaxed_in": "r²SCAN", "starting_structure": "a calculated one, made by putting other elements into a structure from the Materials Project or the Crystallography Open Database and relaxing it with the learned potential PET-OMat"}, "values": {"electron_mass_mₑ": 1.1, "electron_masses_by_direction_mₑ": {"along b": 0.63, "along a": 0.91, "normal to the ab plane": "over 50"}, "electron_density_of_states_mass_mₑ": 2.0, "effective_density_of_conduction_states_at_300_K_per_cm3": 7.1e+19, "conduction_bottom_at": "zone-boundary point k = (1, 0, −0.5)", "distance_to_the_next_conduction_band_eV": 0.71, "hole_mass_mₑ": 6.7, "hole_masses_by_direction_mₑ": {"along b": 4.4, "at 11° from [10−1]": 7.2, "at 12° from [101]": 12}, "hole_density_of_states_mass_mₑ": 9.6, "effective_density_of_valence_states_at_300_K_per_cm3": 7.5e+20, "valence_top_at": "near k = (0.83, 0, −0.25)", "distance_to_the_next_valence_band_eV": 0.01}, "ground_state": {"method": "r²SCAN", "program": "dft", "energy_above_hull_meV_per_atom": 0, "magnetic_order": "none"}, "notes_on_the_results": {"notes": ["Electrons, whose edge lies at the zone-boundary point k = (1, 0, −0.5): 0.63 mₑ along b, 0.91 along a and 110 normal to the ab plane, with a harmonic mean of 1.11. Their density-of-states mass, with all bands and valleys, is 2.00 mₑ. At the edge's own wavevector, the next band lies 0.80 eV higher. Among the states within 0.1 eV of the edge, that vertical distance falls to about 0.71 eV."]}, "run_times": {"this_property": ["r²SCAN single point with band energies, 5 runs (12 atoms, 50 k-points): from 7 s (bands at 78 k-points) to 15 s (bands at 320 k-points) on 16 vCPUs (AMD EPYC), summing to 54 s.", "r²SCAN single point with band energies (12 atoms, 50 k-points, bands at 1 k-point): 6 s on 4 vCPUs (AMD EPYC).", "BoltzTraP2, band interpolation and Boltzmann transport (12 atoms, 5 bands, 593 irreducible k-points): 8 s on 4 vCPUs (AMD EPYC).", "Together these used 15 vCPU-minutes."]}}